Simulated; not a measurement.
{"formula": "Pa2PuO7", "space_group": "R-3m", "property": "refractive index and optical absorption", "method": {"name": "r²SCAN by independent particles, moved to HSE06's gap, without excitons, local fields, phonons or spin–orbit coupling", "program": "dft", "known_error": "We have no test on magnets, and in our tests on 54 other crystals with direct gaps over 1.2 eV, it missed the refractive index measured below the gap by 3% on average."}, "notes": ["Spin–orbit coupling, which is left out, splits a partly filled f shell, and may change the gap and this spectrum markedly.", "The onsets share the error of HSE06's gap. We have no test on such magnets, and in our tests on four magnetic dioxides of actinides HSE06 missed the measured gap by 0.3 eV on average.", "The remaining notes are on the crystal's structure and ground state.", "Few compounds of Pa have been made, so a missing competing phase is likelier than usual.", "A partly filled 5f shell has several states in r²SCAN, and a calculation can end in one that is up to 0.1 eV per atom above the lowest, with another gap and another ranking of the magnetic orders.", "r²SCAN puts the filled 5f levels of plutonium too high and the empty ones too low, so the real gap may be much wider than r²SCAN's, as it was by 1.5 to 2 eV in our tests of three dioxides.", "r²SCAN can choose the wrong magnetic order, or give one to a crystal that really has none."], "caution": "Some of these results are doubtful; see the notes after them.", "structure": {"cell": {"a": 3.86, "c": 31.298}, "sites": [["Pa", "6c", 0, 0, 0.4333], ["Pu", "3a", 0, 0, 0], ["O", "3b", 0, 0, 0.5], ["O", "6c", 0, 0, 0.0731], ["O", "6c", 0, 0, 0.2212], ["O", "6c", 0, 0, 0.3583]], "relaxed_in": "r²SCAN", "starting_structure": "a calculated one from the Alexandria database"}, "values": {"refractive_index_at_long_wavelengths": 2.23, "electronic_permittivity": 4.97, "refractive_index_at_589_nm": 2.29, "refractive_index_at_589_nm_by_polarisation": {"across c": 2.28, "along c": 2.33}, "birefringence_at_long_wavelengths": 0.064, "birefringence_at_589_nm": 0.069, "abbe_number": 26, "onset_of_direct_absorption_at_1_per_μm_eV": 3.39, "onset_above_band_gap_eV": 0.48, "onset_of_direct_absorption_at_10_per_μm_eV": 4.72, "direct_absorption_at_589_nm_per_μm": 0, "efficiency_of_an_ideal_solar_cell_0.5_μm_thick_by_direct_absorption_percent": 1.4}, "ground_state": {"method": "r²SCAN", "program": "dft", "energy_above_hull_meV_per_atom": 3, "magnetic_order": "antiferromagnetic"}, "notes_on_the_results": {"notes": ["Every transition is moved up by 1.79 eV, which makes the least direct gap 3.13 eV, as in HSE06. The band gap in HSE06 is 2.91 eV, and without phonons nothing is absorbed between the two.", "The transition across r²SCAN's least direct gap is forbidden or nearly so: its Kane energy 2|p|²/m is under 0.01 eV. No transition at that point up to 3.0 eV higher has a mean Kane energy of 1 eV.", "Some polarisation reaches 1 per μm at 3.33 eV, and at 3.86 eV all of them do, a spread of 0.53 eV. By axis, it is first reached at 3.38 eV across c and 3.42 eV along c. In between, the strongest absorption falls back to 1.2 per μm, at 3.52 eV.", "Up to 10 eV, the mean ε₂, smoothed by 0.1 eV, has a peak of 6.8 at 6.3 eV.", "Sunlight (AM1.5G) offers 2.4 mA/cm² above the band gap of 2.91 eV, of which a film 500 nm thick on a mirror, with no reflection at its front, absorbs 0.6 by direct transitions. With only the radiative loss of a perfect absorber with that gap, a film's efficiency would be 1.4%. That is as uncertain as the absorption near the edge.", "The shift exceeds the gap that it corrects, so the strength of the absorption near the edge is uncertain. Where that absorption is strong, the index is uncertain too, even at long wavelengths. In a magnet one shift for all transitions is crude, and those within an ion's own shell, which colour many such crystals, are missing. Its magnetic order, with its orbitals, has less symmetry than the given structure, and so adds to any difference between polarisations. Domains, or warmth, would average that part out. With Pa and Pu, spin–orbit coupling could lower the edge by anything from almost nothing to about 1.2 eV, and no value from this spectrum is corrected for that. If p, d or f levels of Pa and Pu form a band edge, spin–orbit coupling mixes them, which can brighten a weak or forbidden transition, though not one that parity forbids, and can shrink the spread between polarisations. r²SCAN misplaces the f levels of Pa and Pu, so the transitions from or to them are unreliable.", "The order of its spins splits polarisations that the given structure makes alike, so the spread of the onsets is unsure, and the birefringence may owe something to that order.", "The remaining notes are on the crystal's structure and ground state.", "The ground state's moments on plutonium are the spins alone, without the orbital moments that spin–orbit coupling brings. The real moments on plutonium, and their order, may be quite different, or they may vanish.", "A distortion to a lower symmetry strains the crystal by up to 0.4% and shifts atoms by up to 0.02 Å, which is averaged out in the structure that is given."]}, "run_times": {"this_property": ["HSE06 single point with band energies, 2 runs (20 atoms, 30 k-points, bands at 7 k-points, spin-polarised): 11 to 32 min each on 16 vCPUs (Intel Xeon).", "PBEsol+U single point, 2 runs (20 atoms, 12 k-points, spin-polarised): 36 s to 2.7 min each on 4 vCPUs (Intel Xeon).", "PBEsol+U search for the lowest filling of the orbitals (20 atoms, 12 k-points, spin-polarised, light settings): 5.4 min on 4 vCPUs (Intel Xeon).", "r²SCAN single point with independent-particle optics, 2 runs (20 atoms, 150 k-points, spin-polarised): 7.6 min (1 k-point for the optics, 98 empty bands) and 28 min (131 empty bands, k·p interpolation between the k-points) on 16 vCPUs.", "Together these used 22 vCPU-hours."]}}